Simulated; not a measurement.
{"formula": "La5Ir2", "space_group": "C2/c", "property": "relaxed structure and formation energy", "method": {"name": "r²SCAN", "program": "our DFT code", "known_error": "On alloys and other crystals with few anions or none in our tests, it missed measured formation enthalpies by 0.05 eV per atom and volumes by 1.5% on average. Its competing phases and elements may have used one too. Put on one zero, their energies agreed within 0.13 meV per atom in nine of ten, but about one magnetic run in fifty ended in another state."}, "notes": ["A learned potential took the relaxation's first steps, and DFT finished it. No distortion of lower symmetry was looked for, except any that an order of spins or orbitals brings, so the crystal may be unstable against one.", "The values with spin–orbit coupling rest on a further run, with no atom moved and the spins started along c. All the others leave it out. In our tests on six compounds, our DFT code and VASP differed by 0.01 eV per atom on average in the coupling's effect on the formation energy.", "The hull is built from a list of measured and predicted phases of these elements, in the same method. Most of those were relaxed by a learned potential and then loosely by DFT, which in a few left the potential's cell as it was.", "In our tests the cohesive energies of 22 transition metals missed by 0.4 eV per atom on average, and a compound carries its elements' errors in proportion.", "The states at the Fermi level are averaged over about 0.1 eV.", "A label such as La1 counts that element's sites, in the structure's order.", "The formation energy is relative to double hcp La and fcc Ir.", "Our list of phases has no other structure of this formula, so none was compared."], "caution": "Some of these results are doubtful; see the notes after them.", "values": {"formation_energy_eV_per_atom": -0.608, "energy_above_hull_meV_per_atom": 0, "cohesive_energy_eV_per_atom": 5.45, "band_gap_eV": 0.0, "states_at_fermi_level_per_eV_per_atom": 1.02, "unenhanced_sommerfeld_coefficient_mJ_per_K2_per_mol_of_atoms": 2.41, "density_g_per_cm3": 8.36, "volume_Å3_per_atom": 30.63, "magnetic_order": "ferromagnetic", "kind_of_order_is_decided_in_this_method": false, "net_moment_μB_per_formula_unit": 0.36, "formation_energy_with_spin_orbit_eV_per_atom": -0.596, "band_gap_with_spin_orbit_eV": 0.0, "states_at_fermi_level_with_spin_orbit_per_eV_per_atom": 1.0, "dimensions_of_bonding": 3, "is_polar": false, "nearest_neighbours_Å": {"La–Ir": 2.79}, "neighbours": {"La1": "4 Ir (2 at 3.07 and 2 at 3.12 Å) and 8 La at 3.67 to 3.83 Å", "La2": "2 Ir at 2.79 and 3.01 Å (139° apart) and 9 La at 3.70 to 3.97 Å [1 more Ir at 3.69 Å]", "La3": "3 Ir (1 at 2.85, 1 at 3.07 and 1 at 3.32 Å) and 9 La at 3.67 to 3.87 Å", "Ir": "7 La at 2.79 to 3.32 Å"}, "lowest_mixture_of_other_formulas": [{"formula": "La7Ir3", "space_group": "P6_3mc", "share_of_atoms": 0.714, "formation_energy_eV_per_atom": -0.635, "structure_is_from": "the Materials Project"}, {"formula": "La3Ir", "space_group": "Pnma", "share_of_atoms": 0.286, "formation_energy_eV_per_atom": -0.535, "structure_is_from": "the Materials Project"}], "energy_above_that_mixture_meV_per_atom": -2}, "structure": {"cell": {"a": 17.014, "b": 6.845, "c": 7.393, "beta": 94.97}, "sites": [["La", "4e", 0, 0.0736, 0.25], ["La", "8f", 0.0912, 0.3935, 0.9095], ["La", "8f", 0.2157, 0.064, 0.3294], ["Ir", "8f", 0.1126, 0.2097, 0.5812]], "relaxed_in": "r²SCAN", "before_relaxation": {"source": "a calculated one from the Materials Project", "space_group": "C2/c", "cell": {"a": 17.052, "b": 6.841, "c": 7.385, "beta": 95.27}, "sites": [["La", "4e", 0, 0.0728, 0.25], ["La", "8f", 0.0916, 0.3941, 0.9103], ["La", "8f", 0.2154, 0.0653, 0.3286], ["Ir", "8f", 0.1125, 0.2095, 0.5815]]}}, "notes_on_the_results": {"notes": ["The magnetic order is undecided, since the lowest states are too close to rank with confidence. DFT often gives a metal weak moments that the real one lacks, so this one's may not be real."]}, "run_times": {"relaxation_and_ground_state": ["Our DFT code, r²SCAN single point, 7 runs (14 atoms): from 30 s (90 k-points, light settings) to 14 min (90 k-points, spin-polarised, light settings) on 4 vCPUs, summing to 28 min.", "Our DFT code, r²SCAN single point, 5 runs (14 atoms, 90 k-points, spin-polarised, light settings): 23 s to 3.3 min each on 16 vCPUs, summing to 8.4 min.", "Our DFT code, r²SCAN single point (14 atoms, 200 k-points, spin-polarised): 5 s on one H100 GPU.", "Our DFT code, r²SCAN relaxation (14 atoms, 100 k-points, spin-polarised, 7 steps): 92 s on 16 vCPUs (AMD EPYC).", "Our DFT code, r²SCAN single point with band energies (14 atoms, 200 k-points, bands at 172 k-points, spin-polarised): 6.8 min on 16 vCPUs (Intel Xeon).", "Our DFT code, r²SCAN single point with density of states (14 atoms, 48 k-points, 384-point k-mesh for the density of states, spin-polarised): 2.0 min on 4 vCPUs (Intel Xeon 6975P-C).", "Our DFT code, r²SCAN+SOC single point with density of states (14 atoms, 48 k-points, 384-point k-mesh for the density of states): 38 s on one H100 GPU.", "Together these used 6.5 vCPU-hours and 42 s of an H100."]}}